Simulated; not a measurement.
{"formula": "FeN", "space_group": "Pmmn", "property": "magnetic ground state among collinear orders", "method": {"name": "r²SCAN", "program": "dft", "known_error": "On insulators without a U in our tests, it told rightly whether a magnet has a net moment or is an antiferromagnet in 124 of 135, missed measured ordered moments by 0.4 μB on average, and gave an order to 9 of 22 that really have none. Its competing phases and elements may have used any of our builds. Put on one zero, their energies agreed within 0.13 meV per atom in nine of ten, but about one magnetic run in fifty ended in another state."}, "notes": ["The moments are spins alone, and a site's is that within a sphere whose radius is about 0.4 of its atom's shortest bond.", "A label such as Fe1 counts that element's sites, in the structure's order."], "caution": "Some of these results are doubtful; see the notes after them.", "structure": {"origin_choice": 2, "cell": {"a": 3.207, "b": 9.729, "c": 4.514}, "sites": [["Fe", "2a", 0.25, 0.25, 0.086], ["Fe", "4e", 0.25, 0.5999, 0.4229], ["N", "2b", 0.25, 0.75, 0.1518], ["N", "4e", 0.25, 0.0939, 0.3389]], "relaxed_in": "r²SCAN", "starting_structure": "a calculated one from the Alexandria database"}, "values": {"magnetic_order": "antiferromagnetic", "kind_of_order_is_decided_in_this_method": true, "net_moment_μB_per_formula_unit": 0.0, "site_moments_μB": {"Fe1": [3.13, -3.13], "Fe2": [3.07, -3.07], "N2": [0.04, -0.04]}, "list_of_orders": [{"order": "the ground state's order (spins opposed in half of the Fe2–Fe2 pairs at 2.54 Å, half of the Fe1–Fe2 pairs at 3.14 Å and all at 3.74 Å)", "energy_meV_per_magnetic_atom": -546}, {"order": "spins opposed in all of the Fe2–Fe2 pairs at 2.54 Å, all of the Fe1–Fe2 pairs at 3.14 Å and none at 3.74 Å", "energy_meV_per_magnetic_atom": -527}, {"order": "spins opposed in all of the Fe2–Fe2 pairs at 2.54 Å, half of the Fe1–Fe2 pairs at 3.14 Å and half at 3.74 Å", "energy_meV_per_magnetic_atom": -445}, {"order": "parallel spins", "energy_meV_per_magnetic_atom": 0}]}, "ground_state": {"method": "r²SCAN", "program": "dft", "energy_above_hull_meV_per_atom": 96}, "notes_on_the_results": {"notes": ["By their coarse meshes of k-points, the list's energies can be several meV off.", "The crystal lies 96 meV per atom above another structure of this formula, a measured one (COD 1535284) in space group F-43m.", "Spins are opposed in half of the Fe2–Fe2 pairs at 2.61 Å and in all at 2.92 Å. The pairs that N bridges at over 140° are Fe–N–Fe at 3.73 Å (154°), all opposed.", "This is the lowest state found from 42 collinear starts. The list's distances and energies, per Fe, are from rougher runs with fewer k-points, on one structure close to the final one. With the two compared states relaxed and with the full k-points, this state lies 230 meV per Fe below the state without moments. The list leaves out further states, from −434 up. In the list, the states at −527, −445 and 0 are metals.", "In its magnetic order, a distortion strains the crystal by up to 0.5% and shifts atoms by up to 0.04 Å, which is averaged out in the structure that is given.", "Without a U, the gap in r²SCAN of a compound with moments on an open d shell can be several times too narrow."]}}